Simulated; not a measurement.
{"formula": "Cs2LiTlCl6", "space_group": "Fm-3m", "property": "effective masses", "method": {"name": "r²SCAN+rVV10 without spin–orbit coupling or phonons, as the bare bands' conductivity masses, averaged over each edge's carriers at 300 K", "program": "The DFT code and BoltzTraP2 26.3.1", "known_error": "In our tests against HSE06 with spin–orbit coupling, r²SCAN's mean masses were 8% off for the electrons of 12 semiconductors and 13% off for the holes of nine, which were mostly too light."}, "notes": ["The distance to the next band is the least at one k-point, among the states within 0.1 eV of the edge.", "Spin–orbit coupling on its heavy atoms can change the masses markedly.", "Spin–orbit coupling splits a degenerate valence top, and in our tests on nine cubic crystals made the holes' density-of-states mass 1.8 times lighter.", "The remaining notes are on the crystal's structure and ground state.", "The gap of a halide in r²SCAN+rVV10 is typically 25 to 35% too narrow, by our tests."], "structure": {"cell": {"a": 10.329}, "sites": [["Cs", "8c", 0.25, 0.25, 0.25], ["Li", "4a", 0, 0, 0], ["Tl", "4b", 0.5, 0.5, 0.5], ["Cl", "24e", 0.2488, 0, 0]], "relaxed_in": "r²SCAN+rVV10", "starting_structure": "a calculated one from the Materials Project"}, "values": {"electron_mass_mₑ": 0.5, "electron_density_of_states_mass_mₑ": 0.48, "effective_density_of_conduction_states_at_300_K_per_cm3": 8.3e+18, "conduction_bottom_at": "Γ", "distance_to_the_next_conduction_band_eV": 4.66, "hole_mass_mₑ": 2.4, "hole_density_of_states_mass_mₑ": 8.4, "effective_density_of_valence_states_at_300_K_per_cm3": 6.1e+20, "valence_top_at": "Γ", "distance_to_the_next_valence_band_eV": 0.0}, "ground_state": {"method": "r²SCAN+rVV10", "program": "dft", "energy_above_hull_meV_per_atom": 0, "magnetic_order": "none"}, "notes_on_the_results": {"notes": ["Three bands meet at the valence top, to within 5 meV."]}, "run_times": {"this_property": ["r²SCAN+rVV10 single point with band energies (10 atoms, 4×4×4 k-mesh, bands at 16 k-points): 8 s on 4 vCPUs (AMD EPYC).", "r²SCAN+rVV10 single point with band energies, 4 runs (10 atoms, 4×4×4 k-mesh): from 8 s (bands at 84 k-points) to 11 s (bands at 320 k-points) on 16 vCPUs (AMD EPYC), summing to 39 s.", "BoltzTraP2, band interpolation and Boltzmann transport (10 atoms, 9 bands, 268 irreducible k-points): 5 s on 4 vCPUs (Intel Xeon).", "Together these used 11 vCPU-minutes."]}}